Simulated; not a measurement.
{"formula": "CsNaMoS4", "space_group": "P2_1/m", "property": "refractive index and optical absorption", "method": {"name": "r²SCAN+rVV10 by independent particles, moved to HSE06's gap, without excitons, local fields, phonons or spin–orbit coupling", "program": "dft", "known_error": "In our tests on 54 crystals with direct gaps over 1.2 eV, it missed the refractive index measured below the gap by 3% on average, while Abbe numbers were about a quarter too high, and absorption near the edge was often only half the measured."}, "notes": ["The onsets share the error of HSE06's gap. In our tests on 150 semiconductors to which it gave 1 to 4 eV, HSE06 missed the measured gap by 0.3 eV on average, and was up to about 1 eV too narrow in ionic ones.", "Coordinates of k are in the reciprocal axes of the conventional cell.", "The remaining notes are on the crystal's structure and ground state.", "The gap in r²SCAN+rVV10 is typically 20 to 30% too narrow, by our tests."], "values": {"refractive_index_at_long_wavelengths": 2.36, "electronic_permittivity": 5.55, "refractive_index_at_589_nm": 2.69, "refractive_index_at_589_nm_by_polarisation": {"at 47° from c": 2.62, "at 26° from a": 2.7, "along b": 2.75}, "birefringence_at_long_wavelengths": 0.037, "birefringence_at_589_nm": 0.128, "abbe_number": null, "onset_of_direct_absorption_at_1_per_μm_eV": 2.5, "onset_above_band_gap_eV": 0.34, "onset_of_direct_absorption_at_10_per_μm_eV": 2.59, "direct_absorption_at_589_nm_per_μm": 0, "efficiency_of_an_ideal_solar_cell_0.5_μm_thick_by_direct_absorption_percent": 11.0}, "structure": {"cell": {"a": 6.252, "b": 6.964, "c": 9.738, "beta": 110.89}, "sites": [["Cs", "2e", 0.1906, 0.25, 0.4147], ["Na", "2e", 0.2899, 0.25, 0.9696], ["Mo", "2e", 0.6846, 0.25, 0.8141], ["S", "2e", 0.8939, 0.25, 0.0465], ["S", "2e", 0.8931, 0.25, 0.6745], ["S", "4f", 0.5392, 0.4974, 0.2327]], "relaxed_in": "r²SCAN+rVV10", "starting_structure": "a calculated one from the Alexandria database"}, "ground_state": {"method": "r²SCAN+rVV10", "program": "dft", "energy_above_hull_meV_per_atom": 34, "magnetic_order": "none"}, "notes_on_the_results": {"notes": ["Every transition is moved up by 0.57 eV, which makes the least direct gap 2.38 eV, as in HSE06. The band gap in HSE06 is 2.16 eV, and without phonons nothing is absorbed between the two.", "The transition across r²SCAN+rVV10's least direct gap, at a point near k = (0.16, 0, −0.14), is weak: its Kane energy 2|p|²/m is 0.02 eV, as a mean over polarisations. The first transition at that point whose mean Kane energy is 1 eV or more lies 2.07 eV higher.", "Some polarisation reaches 1 per μm at 2.48 eV, and at 2.68 eV all of them do, a spread of 0.21 eV. The first polarisation lies along b and the last at 38° from a, 90° apart.", "Up to 9 eV, the mean ε₂, smoothed by 0.1 eV, has peaks of 7.2 at 3.1 eV, 6.9 at 4.4 eV, 5.1 at 5.5 eV and 4.8 at 6.4 eV.", "The mean index rises by 0.7419 from 656 to 486 nm, for an Abbe number of 2.3, which doesn't count, since the crystal absorbs at or near those wavelengths.", "Sunlight (AM1.5G) offers 11.3 mA/cm² above the band gap of 2.16 eV, of which a film 500 nm thick on a mirror, with no reflection at its front, absorbs 6.4 by direct transitions. With only the radiative loss of a perfect absorber with that gap, a film's efficiency would be 11.0%."]}, "run_times": {"this_property": ["HSE06 single point with band energies (14 atoms, 24 k-points, bands at 5 k-points): 20 s on 16 vCPUs (Intel Xeon).", "r²SCAN+rVV10 single point with independent-particle optics (14 atoms, 54 k-points, 137 bands, k·p interpolation between the k-points): 2.3 min on 4 vCPUs (Intel Xeon).", "r²SCAN+rVV10 single point with independent-particle optics (14 atoms, 54 k-points, 1 k-point for the optics, 36 empty bands): 81 s on 4 vCPUs (Intel Xeon).", "Together these used 20 vCPU-minutes."]}}